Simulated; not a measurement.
{"formula": "YCu3Pd4O12", "space_group": "Im-3", "property": "band gap", "method": {"name": "HSE06, without phonons or spin–orbit coupling", "program": "dft", "known_error": "In our tests HSE06 left no gap in two magnets that are measured to have one of about 1 eV or more."}, "notes": ["The calculation keeps the crystal's symmetry, so it could miss a gap that needs orbitals or charges to order, or atoms to pair.", "Spin–orbit coupling, which is left out, can open a gap in a partly filled 4d or 5d shell.", "The remaining notes are on the crystal's structure and ground state.", "r²SCAN binds monovalent Cu in oxides too weakly against divalent Cu and the metal, by about 0.1 eV for each Cu atom in our test against measurement. So it makes Cu₂O unstable against CuO and Cu, though the real one is stable.", "Without a U, r²SCAN can turn an insulating oxide or halide with moments into a metal.", "r²SCAN can give a metal moments that are too large, or that the real one lacks, and can choose the wrong order."], "caution": "Some of these results are doubtful; see the notes after them.", "structure": {"cell": {"a": 7.488}, "sites": [["Y", "2a", 0, 0, 0], ["Cu", "6b", 0, 0.5, 0.5], ["Pd", "8c", 0.25, 0.25, 0.25], ["O", "24g", 0, 0.1643, 0.3013]], "relaxed_in": "r²SCAN", "starting_structure": "a calculated one from the Alexandria database"}, "values": {"band_gap_eV": 0.0, "sizes_of_the_largest_moments_within_atomic_spheres_μB": {"Cu": 0.7, "Pd": 0.23}}, "ground_state": {"method": "r²SCAN", "program": "dft", "energy_above_hull_meV_per_atom": 51, "band_gap_eV": 0.0, "magnetic_order": "ferromagnetic", "kind_of_order_is_decided_in_this_method": false}, "notes_on_the_results": {"notes": ["It isn't counted as a half-metal in HSE06: the minority spin has a gap of 1.89 eV, but the Fermi level lies at or beyond its upper edge.", "HSE06's run for the gap ends with other moments than the ground state's: the net moment per formula unit goes from 3.30 to 3.99 μB.", "The remaining notes are on the crystal's structure and ground state.", "The magnetic order is undecided, since the lowest states are too close to rank with confidence."]}, "run_times": {"this_property": ["HSE06 single point with band energies (20 atoms, 5×5×5 k-mesh, bands at 6 k-points, spin-polarised): 67 s on 16 vCPUs (AMD EPYC).", "HSE06 single point with band energies (20 atoms, 5×5×5 k-mesh, bands at 6 k-points, spin-polarised): 1.9 min on 32 vCPUs (Intel Xeon).", "PBEsol+U single point, 2 runs (20 atoms, 3×3×3 k-mesh, spin-polarised): 7 s each on 4 vCPUs (Intel Xeon).", "PBEsol+U search for the lowest filling of the orbitals (20 atoms, 3×3×3 k-mesh, spin-polarised, light settings): 21 s on 4 vCPUs (Intel Xeon).", "Together these used 79 vCPU-minutes."]}}